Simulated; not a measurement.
{"formula": "BiMgIrO6", "space_group": "P-31c", "property": "Mössbauer parameters", "of": {"nucleus": "193Ir"}, "method": {"name": "r²SCAN", "program": "dft", "known_error": "These runs use the DFT code's usual PAW data, as the ground state did."}, "notes": ["The hyperfine field rests on the calculated magnetic order, leaves out its orbital and dipolar parts, which can be as large, and isn't given as a value. It has hardly been tested at this nucleus, and may be several times off.", "Spin–orbit coupling is left out, which can move the gradients at and beside Bi and Ir. In our tests it moved some heavy elements' by next to nothing, and Bi's in Bi₂Se₃ by over half.", "The gradients are those of the magnetic state, whose order, uneven filling of the orbitals or slight distortion can give a site a gradient or an asymmetry that the structure's symmetry forbids.", "The gradient at Ir depends on how its open d shell is filled, which spin–orbit coupling, left out here, can change. In our tests on four salts of Fe with nearly degenerate d orbitals, the splittings were mostly 1.6 to 3 times too large.", "The remaining notes are on the crystal's structure and ground state.", "The ground state's two gaps alone don't show whether spin–orbit coupling has inverted the bands.", "With spin–orbit coupling a gap in r²SCAN is usually too narrow, unless the bands are inverted, so it needn't be nearer the real one than the gap without.", "The magnetic orders were compared without spin–orbit coupling, which is strong on Ir, and can change which is lowest.", "r²SCAN can choose the wrong magnetic order, or give one to a crystal that really has none."], "caution": "The crystal's structure or ground state is in some doubt; see the notes after the results.", "structure": {"cell": {"a": 5.364, "c": 8.656}, "sites": [["Bi", "2c", "1/3", "2/3", 0.25], ["Mg", "2b", 0, 0, 0], ["Ir", "2d", "2/3", "1/3", 0.25], ["O", "12i", 0.0348, 0.3609, 0.6282]], "relaxed_in": "r²SCAN", "starting_structure": "a calculated one from the Alexandria database"}, "values": {"sites": {"Ir": {"isomer_shift_mm_per_s": 0.58, "quadrupole_splitting_mm_per_s": 0.78, "Vzz_1e21_V_per_m2": 5.07, "asymmetry": 0, "Vzz_axis": "along c", "contact_hyperfine_field_T": null}}}, "ground_state": {"method": "r²SCAN", "program": "dft", "energy_above_hull_meV_per_atom": 67, "magnetic_order": "antiferromagnetic"}, "notes_on_the_results": {"notes": ["The parameters are for atoms at rest. Velocities are for the γ ray of 73 keV. The splitting has the sign of eQVzz, for the ground level's tabulated quadrupole moment Q of +751 mb (Stone, IAEA, INDC(NDS)-0833, 2021).", "At Ir the calculation gives a contact hyperfine field of size 55.6 T.", "By Löwdin's projections in the DFT code, Ir's d orbitals hold 6.64 electrons, and dxy + dx²−y² − (dxz + dyz)/2 − dz² is −0.05, with z along the axis of Vzz. These counts move charge from anions to cations, so they compare only between sites with like neighbours, and to about 0.03 electron. A positive imbalance makes Vzz more positive, but uneven p orbitals, which aren't counted, often outweigh it.", "The isomer shift is against Ir metal, from the density at the nucleus by a straight line that is fitted to the measured shifts of 7 sites. So few sites make the known error itself unsure, and five of them are complex ions, which we calculated in salts of our own choice.", "The remaining notes are on the crystal's structure and ground state.", "Without a U, the gap in r²SCAN of a compound with moments on an open d shell can be several times too narrow."]}, "run_times": {"this_property": ["r²SCAN single point with electric field gradients (18 atoms, 245 k-points, spin-polarised): 76 s on 4 vCPUs (Intel Xeon).", "r²SCAN single point (18 atoms, 245 k-points, spin-polarised): 27 s on 16 vCPUs (AMD EPYC).", "Together these used 12 vCPU-minutes."]}}